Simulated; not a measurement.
{"formula": "Sr3Cu2RuO9", "space_group": "P-3m1", "property": "magnetic ground state among collinear orders", "method": {"name": "r²SCAN", "program": "dft", "known_error": "On oxides and halides that come out as metals without a U in our tests, it told rightly whether a magnet has a net moment or is an antiferromagnet in 25 of 44, and gave moments to 32 of 38 that have no magnetic order. Its competing phases and elements may have used any of our builds. Put on one zero, their energies agreed within 0.13 meV per atom in nine of ten, but about one magnetic run in fifty ended in another state."}, "notes": ["The moments are spins alone, and a site's is that within a sphere whose radius is about 0.4 of its atom's shortest bond. That holds only a third to three quarters of a 4d or 5d ion's spin.", "A label such as O2 counts that element's sites, in the structure's order.", "Without a U, r²SCAN can turn an insulating oxide or halide with moments into a metal.", "r²SCAN can give a metal moments that are too large, or that the real one lacks, and can choose the wrong order."], "caution": "Some of these results are doubtful; see the notes after them.", "structure": {"cell": {"a": 5.47, "c": 6.757}, "sites": [["Sr", "1a", 0, 0, 0], ["Sr", "2d", "1/3", "2/3", 0.3213], ["Cu", "2d", "1/3", "2/3", 0.8422], ["Ru", "1b", 0, 0, 0.5], ["O", "3e", 0.5, 0, 0], ["O", "6i", 0.1648, 0.8352, 0.6622]], "relaxed_in": "r²SCAN", "starting_structure": "a calculated one from the Alexandria database"}, "values": {"magnetic_order": "antiferromagnetic", "kind_of_order_is_decided_in_this_method": false, "net_moment_μB_per_formula_unit": 0.0, "site_moments_μB": {"Cu": [0.7, -0.7], "Ru": [1.06, -1.06], "O2": [0.13, -0.13]}, "list_of_orders": [{"order": "spins opposed in all of the Cu–Cu pairs at 3.81 Å, half of the Cu–Ru pairs at 3.92 Å, none of the Ru–Ru pairs at 5.47 Å and none at 6.76 Å", "energy_meV_per_magnetic_atom": -41}, {"order": "the ground state's order (spins opposed in all of the Cu–Cu pairs at 3.81 Å, none of the Cu–Ru pairs at 3.92 Å, none of the Ru–Ru pairs at 5.47 Å and all at 6.76 Å)", "energy_meV_per_magnetic_atom": -40}, {"order": "spins opposed in all of the Cu–Cu pairs at 3.81 Å, all of the Cu–Ru pairs at 3.92 Å, none of the Ru–Ru pairs at 5.47 Å and all at 6.76 Å", "energy_meV_per_magnetic_atom": -15.7}, {"order": "parallel spins (no moment on Cu)", "energy_meV_per_magnetic_atom": 0}]}, "ground_state": {"method": "r²SCAN", "program": "dft", "energy_above_hull_meV_per_atom": 54}, "notes_on_the_results": {"notes": ["By their coarse meshes of k-points, the list's energies can be several meV off.", "The magnetic order is undecided, since the lowest states are too close to rank with confidence. One of them has a net moment of 2.0 μB per formula unit, and the values are for another. Spins are opposed in all of the Cu–Cu pairs at 3.81 Å and in none of the Cu–Ru pairs at 3.91 Å. The spins form (001) layers 2.1 to 2.3 Å apart, three up and three down. The pairs that O bridges at over 140° are Cu–O–Cu at 3.81 Å (180°), all opposed; and Cu–O–Ru at 3.91 Å (178°), all parallel.", "This is the lowest state found from 16 collinear starts. The list's distances and energies, per Cu or Ru atom, are from rougher runs with fewer k-points, on the structure relaxed from parallel spins. With the two compared states relaxed and with the full k-points, this state lies 41 meV per Cu or Ru atom below parallel spins. The order that is lowest in the list ends 0.5 meV per Cu or Ru atom above this one. The list leaves out further states, from +15.8 up.", "The ground state leaves out spin–orbit coupling, which is strong on Ru, and can change or remove the moments, and with them the order and any gap."]}}